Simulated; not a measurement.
{"series": "A free film of HfO2 with faces that come from the fluorite cube's {111}, 5 layers of cations thick, at +1.5% biaxial strain, bare", "what_changes": "the phase and its face", "about": "These values are gathered from the members' own records, and the series may have further members that aren't given here. A pair of members is compared in the methods that have both. The methods disagree on it if two put it in opposite orders, each by more than any stated margin, and it's otherwise too close to tell if one is within that margin. Signs are counted likewise. A percentage is null where the mean size is within the margin. Agreement between methods doesn't show that they're right.", "quantities": [{"quantity": "the mean surface energy of its two faces, in J/m²", "methods_and_checks": ["Single points, in VASP unless another code is named, on r²SCAN+rVV10 structures that the learned potential PET-MAD searched, at 0 K with static nuclei. One-shot HSE06 is HSE06's energy and levels on r²SCAN+rVV10's orbitals, without self-consistency. r²SCAN+rVV10's bare surface energies, as means over Wulff shapes, against 17 measured on oxides, nearly all by calorimetry on powders: 28% off on average (our mark is 25%), and 7 are too large in size; the changes between them are 79% off (mark 50%), and 37 of 49 go the right way. This missed our marks. The measurements disagree too: monoclinic ZrO2 has 3.45 J/m² by its heat of solution (Radha et al., 2009), and 1.93 by that of adsorbing water (Drazin and Castro, 2015). r²SCAN+rVV10's shifts of the outer atoms, against 18 from diffraction on TiO2, Al2O3, MgO and ZnO: 64% off on average (our mark is 40%), and 12 are too large in size; 16 of 18 have the right sign. This missed our marks. A search with twice the effort, from another seed, found a lower form, by over 0.02 J/m², in 0 of 40 bare films that keep their phase. The largest gain was 0.00 J/m², or 0% of their mean surface energy. The records give the forms so found, but a film with no such start may have missed as much."], "members": [{"member": "antipolar orthorhombic (Pbca), (211)", "note": "A film that we count as having left this phase is 0.05 J/m² lower in r²SCAN+rVV10.", "r²SCAN+rVV10": 1.703, "r²SCAN": 1.448, "PBEsol": 1.366, "LDA": 1.608, "one-shot HSE06": 1.314}, {"member": "cubic (Fm-3m), (111)", "note": "It keeps its phase only while its symmetry is held.", "r²SCAN+rVV10": 1.482, "r²SCAN": 1.231, "PBEsol": 1.177, "LDA": 1.428, "one-shot HSE06": 1.123}, {"member": "cubic P-43m (the rhombohedral R3m phase before any strain), (111)", "note": "It keeps its phase only while its symmetry is held.", "r²SCAN+rVV10": 1.612, "r²SCAN": 1.367, "PBEsol": 1.301, "LDA": 1.545, "one-shot HSE06": 1.261}, {"member": "monoclinic (P2₁/c), (-111)", "r²SCAN+rVV10": 1.555, "r²SCAN": 1.323, "PBEsol": 1.236, "LDA": 1.449, "one-shot HSE06": 1.198}, {"member": "monoclinic (P2₁/c), (111)", "r²SCAN+rVV10": 1.78, "r²SCAN": 1.546, "PBEsol": 1.457, "LDA": 1.695, "one-shot HSE06": 1.415}, {"member": "non-polar orthorhombic (Pbcn), (111)", "note": "A film that we count as having left this phase is 0.24 J/m² lower in r²SCAN+rVV10. Any faces with which it leaves its phase are passed over, so its faces needn't be those that it has at other thicknesses.", "r²SCAN+rVV10": 1.697, "r²SCAN": 1.481, "PBEsol": 1.365, "LDA": 1.558, "one-shot HSE06": 1.346}, {"member": "polar orthorhombic (Pca2₁), (111)", "note": "Its faces have over 11 μC/cm² of uncancelled charge."}, {"member": "polar orthorhombic (Pmn2₁), (011)", "note": "It has left its phase, as it was cut, and its middle fits the monoclinic (P2₁/c) crystal."}, {"member": "polar orthorhombic (Pmn2₁), (110)", "r²SCAN+rVV10": 1.743, "r²SCAN": 1.493, "PBEsol": 1.405, "LDA": 1.649, "one-shot HSE06": 1.351}, {"member": "rhombohedral (R3), (111)", "note": "It has left its phase, as it was cut, and its middle fits the polar orthorhombic (Pca2₁) crystal."}, {"member": "tetragonal (P4₂/nmc), (101)", "note": "A film that we count as having left this phase is 0.11 J/m² lower in r²SCAN+rVV10. Any faces with which it leaves its phase are passed over, so its faces needn't be those that it has at other thicknesses.", "r²SCAN+rVV10": 1.623, "r²SCAN": 1.372, "PBEsol": 1.291, "LDA": 1.521, "one-shot HSE06": 1.24}], "agreement": {"margin": 0.02, "all methods": {"on_each_member's_sign": {"agree": 8, "disagree": 0}, "on_each_pair's_order": {"agree": 24, "disagree": 1, "too_close_to_tell": 3}}, "r²SCAN against r²SCAN+rVV10": {"on_each_member's_sign": {"agree": 8, "disagree": 0}, "on_each_pair's_order": {"agree": 25, "disagree": 0, "too_close_to_tell": 3}, "mean_difference": -0.242, "mean_absolute_difference_as_percent_of_the_mean_size": 14.7, "mean_absolute_difference_in_changes_between_members_as_percent_of_their_mean_size": 12.6}, "PBEsol against r²SCAN+rVV10": {"on_each_member's_sign": {"agree": 8, "disagree": 0}, "on_each_pair's_order": {"agree": 26, "disagree": 0, "too_close_to_tell": 2}, "mean_difference": -0.325, "mean_absolute_difference_as_percent_of_the_mean_size": 19.7, "mean_absolute_difference_in_changes_between_members_as_percent_of_their_mean_size": 12.1}, "LDA against r²SCAN+rVV10": {"on_each_member's_sign": {"agree": 8, "disagree": 0}, "on_each_pair's_order": {"agree": 25, "disagree": 0, "too_close_to_tell": 3}, "mean_difference": -0.0928, "mean_absolute_difference_as_percent_of_the_mean_size": 5.6, "mean_absolute_difference_in_changes_between_members_as_percent_of_their_mean_size": 25.0}, "one-shot HSE06 against r²SCAN+rVV10": {"on_each_member's_sign": {"agree": 8, "disagree": 0}, "on_each_pair's_order": {"agree": 25, "disagree": 0, "too_close_to_tell": 3}, "mean_difference": -0.368, "mean_absolute_difference_as_percent_of_the_mean_size": 22.3, "mean_absolute_difference_in_changes_between_members_as_percent_of_their_mean_size": 16.6}}}, {"quantity": "the film's energy over the compound's usual crystal, in meV per cation", "methods_and_checks": ["Single points, in VASP unless another code is named, on r²SCAN+rVV10 structures that the learned potential PET-MAD searched, at 0 K with static nuclei. One-shot HSE06 is HSE06's energy and levels on r²SCAN+rVV10's orbitals, without self-consistency. r²SCAN+rVV10's bare surface energies, as means over Wulff shapes, against 17 measured on oxides, nearly all by calorimetry on powders: 28% off on average (our mark is 25%), and 7 are too large in size; the changes between them are 79% off (mark 50%), and 37 of 49 go the right way. This missed our marks. The measurements disagree too: monoclinic ZrO2 has 3.45 J/m² by its heat of solution (Radha et al., 2009), and 1.93 by that of adsorbing water (Drazin and Castro, 2015). r²SCAN+rVV10's shifts of the outer atoms, against 18 from diffraction on TiO2, Al2O3, MgO and ZnO: 64% off on average (our mark is 40%), and 12 are too large in size; 16 of 18 have the right sign. This missed our marks. A search with twice the effort, from another seed, found a lower form, by over 0.02 J/m², in 0 of 40 bare films that keep their phase. The largest gain was 0.00 J/m², or 0% of their mean surface energy. The records give the forms so found, but a film with no such start may have missed as much."], "members": [{"member": "antipolar orthorhombic (Pbca), (211)", "note": "A film that we count as having left this phase is 0.05 J/m² lower in r²SCAN+rVV10.", "r²SCAN+rVV10": 533.4, "r²SCAN": 473.9, "PBEsol": 452.9, "LDA": 528.6, "one-shot HSE06": 451.8}, {"member": "cubic (Fm-3m), (111)", "note": "It keeps its phase only while its symmetry is held.", "r²SCAN+rVV10": 637.3, "r²SCAN": 592.3, "PBEsol": 550.2, "LDA": 598.7, "one-shot HSE06": 570.3}, {"member": "cubic P-43m (the rhombohedral R3m phase before any strain), (111)", "note": "It keeps its phase only while its symmetry is held.", "r²SCAN+rVV10": 625.0, "r²SCAN": 575.0, "PBEsol": 539.2, "LDA": 595.0, "one-shot HSE06": 556.1}, {"member": "monoclinic (P2₁/c), (-111)", "r²SCAN+rVV10": 455.9, "r²SCAN": 383.6, "PBEsol": 365.4, "LDA": 446.2, "one-shot HSE06": 350.6}, {"member": "monoclinic (P2₁/c), (111)", "r²SCAN+rVV10": 572.8, "r²SCAN": 492.8, "PBEsol": 468.5, "LDA": 560.1, "one-shot HSE06": 453.1}, {"member": "non-polar orthorhombic (Pbcn), (111)", "note": "A film that we count as having left this phase is 0.24 J/m² lower in r²SCAN+rVV10. Any faces with which it leaves its phase are passed over, so its faces needn't be those that it has at other thicknesses.", "r²SCAN+rVV10": 662.8, "r²SCAN": 562.8, "PBEsol": 570.5, "LDA": 699.6, "one-shot HSE06": 496.5}, {"member": "polar orthorhombic (Pca2₁), (111)", "note": "Its faces have over 11 μC/cm² of uncancelled charge.", "r²SCAN+rVV10": 580.3, "r²SCAN": 518.2, "PBEsol": 496.3, "LDA": 571.0, "one-shot HSE06": 490.7}, {"member": "polar orthorhombic (Pmn2₁), (011)", "note": "It has left its phase, as it was cut, and its middle fits the monoclinic (P2₁/c) crystal.", "r²SCAN+rVV10": 479.0, "r²SCAN": 407.1, "PBEsol": 389.9, "LDA": 469.6, "one-shot HSE06": 372.3}, {"member": "polar orthorhombic (Pmn2₁), (110)", "r²SCAN+rVV10": 649.9, "r²SCAN": 585.4, "PBEsol": 552.3, "LDA": 628.0, "one-shot HSE06": 558.1}, {"member": "rhombohedral (R3), (111)", "note": "It has left its phase, as it was cut, and its middle fits the polar orthorhombic (Pca2₁) crystal.", "r²SCAN+rVV10": 557.1, "r²SCAN": 499.3, "PBEsol": 475.4, "LDA": 538.5, "one-shot HSE06": 471.6}, {"member": "tetragonal (P4₂/nmc), (101)", "note": "A film that we count as having left this phase is 0.11 J/m² lower in r²SCAN+rVV10. Any faces with which it leaves its phase are passed over, so its faces needn't be those that it has at other thicknesses.", "r²SCAN+rVV10": 604.8, "r²SCAN": 548.0, "PBEsol": 515.8, "LDA": 574.9, "one-shot HSE06": 519.8}], "agreement": {"margin": 3.0, "all methods": {"on_each_member's_sign": {"agree": 11, "disagree": 0}, "on_each_pair's_order": {"agree": 47, "disagree": 6, "too_close_to_tell": 2}}, "r²SCAN against r²SCAN+rVV10": {"on_each_member's_sign": {"agree": 11, "disagree": 0}, "on_each_pair's_order": {"agree": 50, "disagree": 5}, "mean_difference": -65.4, "mean_absolute_difference_as_percent_of_the_mean_size": 11.3, "mean_absolute_difference_in_changes_between_members_as_percent_of_their_mean_size": 21.6}, "PBEsol against r²SCAN+rVV10": {"on_each_member's_sign": {"agree": 11, "disagree": 0}, "on_each_pair's_order": {"agree": 53, "disagree": 1, "too_close_to_tell": 1}, "mean_difference": -89.3, "mean_absolute_difference_as_percent_of_the_mean_size": 15.4, "mean_absolute_difference_in_changes_between_members_as_percent_of_their_mean_size": 10.0}, "LDA against r²SCAN+rVV10": {"on_each_member's_sign": {"agree": 11, "disagree": 0}, "on_each_pair's_order": {"agree": 55, "disagree": 0}, "mean_difference": -13.5, "mean_absolute_difference_as_percent_of_the_mean_size": 3.5, "mean_absolute_difference_in_changes_between_members_as_percent_of_their_mean_size": 26.1}, "one-shot HSE06 against r²SCAN+rVV10": {"on_each_member's_sign": {"agree": 11, "disagree": 0}, "on_each_pair's_order": {"agree": 47, "disagree": 6, "too_close_to_tell": 2}, "mean_difference": -97.0, "mean_absolute_difference_as_percent_of_the_mean_size": 16.8, "mean_absolute_difference_in_changes_between_members_as_percent_of_their_mean_size": 37.4}}}, {"quantity": "the film's gap, in eV", "methods_and_checks": ["Single points, in VASP unless another code is named, on r²SCAN+rVV10 structures that the learned potential PET-MAD searched, at 0 K with static nuclei. One-shot HSE06 is HSE06's energy and levels on r²SCAN+rVV10's orbitals, without self-consistency. The crystals' ionisation energies in HSE06, one-shot or self-consistent, against 9 from photoemission on oxides and GaN: 7% off on average (our mark is 10%), and 3 are too large in size; the changes between them are 71% off (mark 50%), and 24 of 27 go the right way. This missed our marks. A search with twice the effort, from another seed, found a lower form, by over 0.02 J/m², in 0 of 40 bare films that keep their phase. The largest gain was 0.00 J/m², or 0% of their mean surface energy. The records give the forms so found, but a film with no such start may have missed as much. One-shot gaps are wider than self-consistent ones by 10% in TiO2, 32% in CeO2, and within 5% of them in our other compounds that had both."], "members": [{"member": "antipolar orthorhombic (Pbca), (211)", "note": "A film that we count as having left this phase is 0.05 J/m² lower in r²SCAN+rVV10.", "r²SCAN+rVV10": 4.3, "one-shot HSE06": 5.53}, {"member": "cubic (Fm-3m), (111)", "note": "It keeps its phase only while its symmetry is held.", "r²SCAN+rVV10": 4.45, "one-shot HSE06": 5.62}, {"member": "cubic P-43m (the rhombohedral R3m phase before any strain), (111)", "note": "It keeps its phase only while its symmetry is held.", "r²SCAN+rVV10": 4.31, "one-shot HSE06": 5.57}, {"member": "monoclinic (P2₁/c), (-111)", "r²SCAN+rVV10": 4.26, "one-shot HSE06": 5.48}, {"member": "monoclinic (P2₁/c), (111)", "r²SCAN+rVV10": 4.52, "one-shot HSE06": 5.74}, {"member": "non-polar orthorhombic (Pbcn), (111)", "note": "A film that we count as having left this phase is 0.24 J/m² lower in r²SCAN+rVV10. Any faces with which it leaves its phase are passed over, so its faces needn't be those that it has at other thicknesses.", "r²SCAN+rVV10": 4.43, "one-shot HSE06": 5.65}, {"member": "polar orthorhombic (Pca2₁), (111)", "note": "Its faces have over 11 μC/cm² of uncancelled charge.", "r²SCAN+rVV10": 2.95, "one-shot HSE06": 4.13}, {"member": "polar orthorhombic (Pmn2₁), (011)", "note": "It has left its phase, as it was cut, and its middle fits the monoclinic (P2₁/c) crystal.", "r²SCAN+rVV10": 4.28, "one-shot HSE06": 5.5}, {"member": "polar orthorhombic (Pmn2₁), (110)", "r²SCAN+rVV10": 4.05, "one-shot HSE06": 5.29}, {"member": "rhombohedral (R3), (111)", "note": "It has left its phase, as it was cut, and its middle fits the polar orthorhombic (Pca2₁) crystal.", "r²SCAN+rVV10": 2.84, "one-shot HSE06": 4.01}, {"member": "tetragonal (P4₂/nmc), (101)", "note": "A film that we count as having left this phase is 0.11 J/m² lower in r²SCAN+rVV10. Any faces with which it leaves its phase are passed over, so its faces needn't be those that it has at other thicknesses.", "r²SCAN+rVV10": 4.64, "one-shot HSE06": 5.87}], "agreement": {"margin": 0.05, "one-shot HSE06 against r²SCAN+rVV10": {"on_each_member's_sign": {"agree": 11, "disagree": 0}, "on_each_pair's_order": {"agree": 47, "disagree": 0, "too_close_to_tell": 8}, "mean_difference": 1.21, "mean_absolute_difference_as_percent_of_the_mean_size": 29.7, "mean_absolute_difference_in_changes_between_members_as_percent_of_their_mean_size": 5.3}}}, {"quantity": "the crystal's ionisation energy through the film's faces, as their mean, in eV", "methods_and_checks": ["Single points, in VASP unless another code is named, on r²SCAN+rVV10 structures that the learned potential PET-MAD searched, at 0 K with static nuclei. One-shot HSE06 is HSE06's energy and levels on r²SCAN+rVV10's orbitals, without self-consistency. The crystals' ionisation energies in HSE06, one-shot or self-consistent, against 9 from photoemission on oxides and GaN: 7% off on average (our mark is 10%), and 3 are too large in size; the changes between them are 71% off (mark 50%), and 24 of 27 go the right way. This missed our marks. A search with twice the effort, from another seed, found a lower form, by over 0.02 J/m², in 0 of 40 bare films that keep their phase. The largest gain was 0.00 J/m², or 0% of their mean surface energy. The records give the forms so found, but a film with no such start may have missed as much. One-shot gaps are wider than self-consistent ones by 10% in TiO2, 32% in CeO2, and within 5% of them in our other compounds that had both."], "members": [{"member": "antipolar orthorhombic (Pbca), (211)", "note": "A film that we count as having left this phase is 0.05 J/m² lower in r²SCAN+rVV10.", "r²SCAN+rVV10": 7.45, "one-shot HSE06": 8.21}, {"member": "cubic (Fm-3m), (111)", "note": "It keeps its phase only while its symmetry is held.", "r²SCAN+rVV10": 7.07, "one-shot HSE06": 7.76}, {"member": "cubic P-43m (the rhombohedral R3m phase before any strain), (111)", "note": "It keeps its phase only while its symmetry is held.", "r²SCAN+rVV10": 7.56, "one-shot HSE06": 8.27}, {"member": "monoclinic (P2₁/c), (-111)", "r²SCAN+rVV10": 7.17, "one-shot HSE06": 7.9}, {"member": "monoclinic (P2₁/c), (111)", "r²SCAN+rVV10": 7.23, "one-shot HSE06": 7.96}, {"member": "non-polar orthorhombic (Pbcn), (111)", "note": "A film that we count as having left this phase is 0.24 J/m² lower in r²SCAN+rVV10. Any faces with which it leaves its phase are passed over, so its faces needn't be those that it has at other thicknesses.", "r²SCAN+rVV10": 7.73, "one-shot HSE06": 8.48}, {"member": "polar orthorhombic (Pca2₁), (111)", "note": "Its faces have over 11 μC/cm² of uncancelled charge."}, {"member": "polar orthorhombic (Pmn2₁), (011)", "note": "It has left its phase, as it was cut, and its middle fits the monoclinic (P2₁/c) crystal."}, {"member": "polar orthorhombic (Pmn2₁), (110)", "r²SCAN+rVV10": 7.36, "one-shot HSE06": 8.12}, {"member": "rhombohedral (R3), (111)", "note": "It has left its phase, as it was cut, and its middle fits the polar orthorhombic (Pca2₁) crystal."}, {"member": "tetragonal (P4₂/nmc), (101)", "note": "A film that we count as having left this phase is 0.11 J/m² lower in r²SCAN+rVV10. Any faces with which it leaves its phase are passed over, so its faces needn't be those that it has at other thicknesses.", "r²SCAN+rVV10": 7.71, "one-shot HSE06": 8.41}], "agreement": {"margin": 0.05, "one-shot HSE06 against r²SCAN+rVV10": {"on_each_member's_sign": {"agree": 8, "disagree": 0}, "on_each_pair's_order": {"agree": 27, "disagree": 0, "too_close_to_tell": 1}, "mean_difference": 0.729, "mean_absolute_difference_as_percent_of_the_mean_size": 9.8, "mean_absolute_difference_in_changes_between_members_as_percent_of_their_mean_size": 10.8}}}, {"quantity": "the mean surface stress, in N/m", "methods_and_checks": ["Single points, in VASP unless another code is named, on r²SCAN+rVV10 structures that the learned potential PET-MAD searched, at 0 K with static nuclei. One-shot HSE06 is HSE06's energy and levels on r²SCAN+rVV10's orbitals, without self-consistency. It hasn't been checked against measurements. A search with twice the effort, from another seed, found a lower form, by over 0.02 J/m², in 0 of 40 bare films that keep their phase. The largest gain was 0.00 J/m², or 0% of their mean surface energy. The records give the forms so found, but a film with no such start may have missed as much."], "members": [{"member": "antipolar orthorhombic (Pbca), (211)", "note": "A film that we count as having left this phase is 0.05 J/m² lower in r²SCAN+rVV10.", "r²SCAN+rVV10": 3.61}, {"member": "cubic (Fm-3m), (111)", "note": "It keeps its phase only while its symmetry is held.", "r²SCAN+rVV10": 6.03}, {"member": "cubic P-43m (the rhombohedral R3m phase before any strain), (111)", "note": "It keeps its phase only while its symmetry is held.", "r²SCAN+rVV10": 5.78}, {"member": "monoclinic (P2₁/c), (-111)", "r²SCAN+rVV10": 3.3}, {"member": "monoclinic (P2₁/c), (111)", "r²SCAN+rVV10": 3.41}, {"member": "non-polar orthorhombic (Pbcn), (111)", "note": "A film that we count as having left this phase is 0.24 J/m² lower in r²SCAN+rVV10. Any faces with which it leaves its phase are passed over, so its faces needn't be those that it has at other thicknesses.", "r²SCAN+rVV10": 1.1}, {"member": "polar orthorhombic (Pca2₁), (111)", "note": "Its faces have over 11 μC/cm² of uncancelled charge."}, {"member": "polar orthorhombic (Pmn2₁), (011)", "note": "It has left its phase, as it was cut, and its middle fits the monoclinic (P2₁/c) crystal."}, {"member": "polar orthorhombic (Pmn2₁), (110)", "r²SCAN+rVV10": 2.63}, {"member": "rhombohedral (R3), (111)", "note": "It has left its phase, as it was cut, and its middle fits the polar orthorhombic (Pca2₁) crystal."}, {"member": "tetragonal (P4₂/nmc), (101)", "note": "A film that we count as having left this phase is 0.11 J/m² lower in r²SCAN+rVV10. Any faces with which it leaves its phase are passed over, so its faces needn't be those that it has at other thicknesses.", "r²SCAN+rVV10": 2.34}]}, {"quantity": "the vacuum's level beside the polarisation's negative face, over that beside its positive one, in eV", "methods_and_checks": ["Single points, in VASP unless another code is named, on r²SCAN+rVV10 structures that the learned potential PET-MAD searched, at 0 K with static nuclei. One-shot HSE06 is HSE06's energy and levels on r²SCAN+rVV10's orbitals, without self-consistency. It hasn't been checked against measurements. A search with twice the effort, from another seed, found a lower form, by over 0.02 J/m², in 0 of 40 bare films that keep their phase. The largest gain was 0.00 J/m², or 0% of their mean surface energy. The records give the forms so found, but a film with no such start may have missed as much."], "members": [{"member": "cubic P-43m (the rhombohedral R3m phase before any strain), (111)", "note": "It keeps its phase only while its symmetry is held.", "r²SCAN+rVV10": -0.05, "r²SCAN": -0.05, "PBEsol": -0.05, "LDA": -0.05}, {"member": "polar orthorhombic (Pca2₁), (111)", "note": "Its faces have over 11 μC/cm² of uncancelled charge.", "r²SCAN+rVV10": 1.82, "r²SCAN": 1.82, "PBEsol": 1.65, "LDA": 1.64}, {"member": "polar orthorhombic (Pmn2₁), (011)", "note": "It has left its phase, as it was cut, and its middle fits the monoclinic (P2₁/c) crystal.", "r²SCAN+rVV10": 0.0, "r²SCAN": 0.0, "PBEsol": 0.0, "LDA": 0.0}, {"member": "rhombohedral (R3), (111)", "note": "It has left its phase, as it was cut, and its middle fits the polar orthorhombic (Pca2₁) crystal.", "r²SCAN+rVV10": 2.1, "r²SCAN": 2.1, "PBEsol": 1.92, "LDA": 1.9}], "agreement": {"margin": 0.05, "all methods": {"on_each_member's_sign": {"agree": 2, "disagree": 0, "too_close_to_tell": 2}, "on_each_pair's_order": {"agree": 5, "disagree": 0, "too_close_to_tell": 1}}, "r²SCAN against r²SCAN+rVV10": {"on_each_member's_sign": {"agree": 2, "disagree": 0, "too_close_to_tell": 2}, "on_each_pair's_order": {"agree": 5, "disagree": 0, "too_close_to_tell": 1}, "mean_difference": 0.0, "mean_absolute_difference_as_percent_of_the_mean_size": 0.0, "mean_absolute_difference_in_changes_between_members_as_percent_of_their_mean_size": 0.0}, "PBEsol against r²SCAN+rVV10": {"on_each_member's_sign": {"agree": 2, "disagree": 0, "too_close_to_tell": 2}, "on_each_pair's_order": {"agree": 5, "disagree": 0, "too_close_to_tell": 1}, "mean_difference": -0.0875, "mean_absolute_difference_as_percent_of_the_mean_size": 8.8, "mean_absolute_difference_in_changes_between_members_as_percent_of_their_mean_size": 8.6}, "LDA against r²SCAN+rVV10": {"on_each_member's_sign": {"agree": 2, "disagree": 0, "too_close_to_tell": 2}, "on_each_pair's_order": {"agree": 5, "disagree": 0, "too_close_to_tell": 1}, "mean_difference": -0.095, "mean_absolute_difference_as_percent_of_the_mean_size": 9.6, "mean_absolute_difference_in_changes_between_members_as_percent_of_their_mean_size": 9.4}}}, {"quantity": "the polar shift in the film's middle, as a percentage of the crystal's", "methods_and_checks": ["Single points, in VASP unless another code is named, on r²SCAN+rVV10 structures that the learned potential PET-MAD searched, at 0 K with static nuclei. One-shot HSE06 is HSE06's energy and levels on r²SCAN+rVV10's orbitals, without self-consistency. It hasn't been checked against measurements. A search with twice the effort, from another seed, found a lower form, by over 0.02 J/m², in 0 of 40 bare films that keep their phase. The largest gain was 0.00 J/m², or 0% of their mean surface energy. The records give the forms so found, but a film with no such start may have missed as much."], "members": [{"member": "polar orthorhombic (Pca2₁), (111)", "note": "Its faces have over 11 μC/cm² of uncancelled charge.", "r²SCAN+rVV10": 76.0}, {"member": "polar orthorhombic (Pmn2₁), (011)", "note": "It has left its phase, as it was cut, and its middle fits the monoclinic (P2₁/c) crystal."}, {"member": "polar orthorhombic (Pmn2₁), (110)", "r²SCAN+rVV10": 102.0}, {"member": "rhombohedral (R3), (111)", "note": "It has left its phase, as it was cut, and its middle fits the polar orthorhombic (Pca2₁) crystal."}]}]}